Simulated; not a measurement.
{"formula": "Ba2TeO5", "space_group": "C2", "property": "effective masses", "method": {"name": "r²SCAN without spin–orbit coupling or phonons, as the bare bands' conductivity masses, averaged over each edge's carriers at 300 K", "program": "The DFT code and BoltzTraP2 26.3.1", "known_error": "We have no test on bands as narrow as its holes', whose masses depend strongly on the functional, and whose real carriers often hop as small polarons, while in our tests the electrons' masses of 12 semiconductors were 8% off HSE06's."}, "notes": ["A carrier's mass is the harmonic mean over directions.", "The distance to the next band is the least at one k-point, among the states within 0.1 eV of the edge.", "Values are capped at 50 mₑ. A heavier mass is only rough, and the interpolation's noise can make it far too light.", "Coordinates of k are in the reciprocal axes of the conventional cell.", "The remaining notes are on the crystal's structure and ground state.", "The gap in r²SCAN is typically 20 to 30% too narrow, by our tests."], "caution": "The crystal's structure or ground state is in some doubt; see the notes after the results.", "values": {"electron_mass_mₑ": 0.61, "electron_masses_by_direction_mₑ": {"along c": 0.55, "along b": 0.61, "normal to the bc plane": 0.68}, "electron_density_of_states_mass_mₑ": 0.6, "effective_density_of_conduction_states_at_300_K_per_cm3": 1.2e+19, "conduction_bottom_at": "Γ", "distance_to_the_next_conduction_band_eV": 2.05, "hole_mass_mₑ": 3.9, "hole_masses_by_direction_mₑ": {"at 3° from c": 1.5, "at 3° from the normal to the bc plane": 11, "along b": "over 50"}, "hole_density_of_states_mass_mₑ": 9.3, "effective_density_of_valence_states_at_300_K_per_cm3": 7.1e+20, "valence_top_at": "near k = (0.59, 0.03, −0.55)", "distance_to_the_next_valence_band_eV": 0.31}, "structure": {"cell": {"a": 11.067, "b": 5.206, "c": 6.698, "beta": 122.28}, "sites": [["Ba", "4c", 0.2209, 0, 0.7391], ["Te", "2a", 0, 0.9785, 0], ["O", "2a", 0, 0.6226, 0], ["O", "4c", 0.0337, 0.1015, 0.2889], ["O", "4c", 0.202, 0.0001, 0.1255]], "relaxed_in": "r²SCAN", "starting_structure": "a calculated one from the Alexandria database"}, "ground_state": {"method": "r²SCAN", "program": "dft", "energy_above_hull_meV_per_atom": 101, "magnetic_order": "none"}, "notes_on_the_results": {"notes": ["Holes, whose edge lies at a point near k = (0.59, 0.03, −0.55): 1.52 mₑ at 3° from c, 10.6 at 3° from the normal to the bc plane and 55 along b, with a harmonic mean of 3.90. Their density-of-states mass, with all bands and valleys, is 9.29 mₑ. At the edge's own wavevector, the next band lies 0.53 eV lower. Among the states within 0.1 eV of the edge, that vertical distance falls to about 0.31 eV.", "The remaining notes are on the crystal's structure and ground state.", "Another structure of this formula, one from OQMD in space group C2/c, lies 63 meV per atom below the crystal."]}, "run_times": {"this_property": ["r²SCAN single point with band energies, 3 runs (8 atoms, 60 k-points): from 10 s (bands at 1 k-point) to 21 s (bands at 106 k-points) on 4 vCPUs (AMD EPYC), summing to 50 s.", "r²SCAN single point with band energies, 3 runs (8 atoms, 60 k-points): from 10 s (bands at 320 k-points) to 21 s (bands at 289 k-points) on 16 vCPUs (AMD EPYC), summing to 48 s.", "BoltzTraP2, band interpolation and Boltzmann transport (8 atoms, 3 bands, 477 irreducible k-points): 5 s on 4 vCPUs (AMD EPYC).", "Together these used 16 vCPU-minutes."]}}